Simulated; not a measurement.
{"series": "XPS shifts: oxygen vacancies in amorphous In–Zn oxide (In:Zn = 1:5)", "what_changes": "the site", "about": "These values are gathered from the members' own records, and the series may have further members that aren't given here. A pair of members is compared in the methods that have both. The methods disagree on it if two put it in opposite orders, each by more than any stated margin, and it's otherwise too close to tell if one is within that margin. Signs are counted likewise. A percentage is null where the mean size is within the margin. Agreement between methods doesn't show that they're right.", "quantities": [{"quantity": "the change from the perfect film in the mean initial-state shift of the O within 4 Å of the defect at charge 0, in eV", "methods_and_checks": ["Plane-wave PAW DFT in VASP 6.6.1, with the potentials In_d, Ga_d_GW, Zn, O and H, at 450 eV, in a periodic amorphous cell of about 72 metal atoms, made self-consistent at the one k-point (¼, ¼, ¼). Each run begins with a rough one in PBEsol, which in a charged cell gives a BRMIX warning, as it starts from neutral atoms. Every run is a single point at a structure that r²SCAN relaxed in our DFT code, in a cell that a learned potential had quenched. A defect's structure is a minimum from a search about one site. It needn't be the lowest there, nor its charge the stable one. The cell has one defect for about 100 O, and a uniform background cancels any charge. Its O are matched to the perfect film's by the least movement, which also names any vacant site, and a distance from the defect is from the nearest of that site and its H. r²SCAN and LAK are meta-GGAs, and HSE06 is a screened hybrid. A shift is a core electron's binding energy, as XPS sees it, less its element's mean in the perfect cell. An initial-state shift has no hole, and is that of the depth of r²SCAN's 1s level, for the metals too. A shift with the hole comes from the cost in total energy of taking an electron from one atom's O 1s, In 3d, Ga 2p or Zn 2p shell and out of the cell, while the valence electrons relax, without spin, and the atoms and the other core electrons are held. That cost less the 1s level's depth is set against its mean over eight O, or two atoms of that metal, drawn at random from the perfect cell, and the difference is added to the initial-state shift. A defect's cell is aligned with the perfect one on the levels of the half of the atoms that lie furthest from the defect. The atoms described are any hydroxyl's O, the nearest metal to any H on metal and, where electrons are trapped, the nearby metal or pair of metals whose spheres gain most s electrons in r²SCAN. Beside an H, those must also match the metals that hold the electrons in our DFT code. If that leaves no O or no metal, the most changed one is added, which is that within 4 Å whose 1s level the defect moves most, up or down. In, Ga and Zn count as bonded to O within 2.65, 2.35 and 2.5 Å, and to H within 2.45, 2.2 and 2.25, and H to O within 1.3. An initial-state shift can have the wrong sign beside a defect: in our first 450 or so defects, r²SCAN's hole added 0.4 to 1.0 eV at a hydroxyl, and took 0.3 to 1.0 eV from a metal with trapped electrons, 0.2 ± 0.1 from a hydride's metal and 0.1 ± 0.2 from an O beside a vacancy. Beside a charged defect that was alone, with no free carriers, the shifts would be roughly 0.2 eV higher for each positive charge and lower for each negative one, which can be 100% of them, and that isn't added. The few drawn atoms leave the zero of the shifts with a hole unsure by about 0.04 eV, or 8% of a shift of 0.5 eV. In five defects' cells, a cutoff of 600 eV or four k-points moved r²SCAN's shifts by at most 0.01 eV, or 2% of their mean size. Between gases, such shifts were within about 5% of those of PySCF with all electrons, though each metal had only two or three gases. No larger cell was tried, and no second code has repeated a film. Against hydroxyls' measured O 1s shifts in eight crystalline hydroxides and oxyhydroxides, r²SCAN's were 14% (0.16 eV) off on average, mostly too small, which passes our bar of 25%. LAK's and HSE06's were 12% off. In amorphous InGaZnO₄, ZnGa₂O₄ and ZnAl₂O₄, seven separations of O 1s from a metal's line, less the same in that metal's own oxide, were 92% (0.23 eV) off in r²SCAN, which misses that bar, though the sources themselves scatter by 0.1 to 0.3 eV. The shifts of metal–metal bonds in GaSe and InSe had the right sign and were 33% too small, but are too few for a test. No shift at a vacancy or a hydride was checked."], "members": [{"member": "cell 1, site 129", "r²SCAN": 0.18}, {"member": "cell 1, site 131", "note": "Its form is shallow in r²SCAN, and may ionise in a larger cell."}, {"member": "cell 1, site 141", "r²SCAN": 0.02}, {"member": "cell 1, site 148", "note": "Its form is shallow in r²SCAN, and may ionise in a larger cell.", "r²SCAN": 0.04}, {"member": "cell 2, site 101"}, {"member": "cell 2, site 143", "r²SCAN": 0.04}, {"member": "cell 2, site 79", "note": "Its form is shallow in r²SCAN, and may ionise in a larger cell.", "r²SCAN": -0.02}, {"member": "cell 2, site 94", "r²SCAN": 0.04}, {"member": "cell 3, site 128", "note": "Its form is shallow in r²SCAN, and may ionise in a larger cell.", "r²SCAN": 0.03}, {"member": "cell 3, site 145", "r²SCAN": 0.07}, {"member": "cell 3, site 78", "note": "Its form leaves a lasting rearrangement of the film.", "r²SCAN": 0.1}, {"member": "cell 3, site 88", "r²SCAN": 0.0}, {"member": "cell 4, site 113", "note": "Its form is shallow in r²SCAN, and may ionise in a larger cell.", "r²SCAN": 0.06}, {"member": "cell 4, site 115", "r²SCAN": -0.01}, {"member": "cell 4, site 76", "r²SCAN": 0.05}, {"member": "cell 4, site 79", "note": "Its form is shallow in r²SCAN, and may ionise in a larger cell.", "r²SCAN": 0.16}, {"member": "cell 5, site 104", "note": "Its form is shallow in r²SCAN, and may ionise in a larger cell."}, {"member": "cell 5, site 147", "r²SCAN": 0.0}, {"member": "cell 5, site 81", "note": "Its form is shallow in r²SCAN, and may ionise in a larger cell.", "r²SCAN": 0.07}, {"member": "cell 5, site 98", "r²SCAN": 0.02}, {"member": "cell 6, site 103", "note": "Its form is shallow in r²SCAN, and may ionise in a larger cell.", "r²SCAN": -0.04}, {"member": "cell 6, site 120", "note": "Its form is shallow in r²SCAN, and may ionise in a larger cell.", "r²SCAN": 0.05}, {"member": "cell 6, site 72", "note": "Its form leaves a lasting rearrangement of the film."}, {"member": "cell 6, site 99", "note": "Its form leaves a lasting rearrangement of the film."}]}, {"quantity": "the change from the perfect film in the number of the cell's O with an initial-state shift of over +0.8 eV at charge 0", "methods_and_checks": ["Plane-wave PAW DFT in VASP 6.6.1, with the potentials In_d, Ga_d_GW, Zn, O and H, at 450 eV, in a periodic amorphous cell of about 72 metal atoms, made self-consistent at the one k-point (¼, ¼, ¼). Each run begins with a rough one in PBEsol, which in a charged cell gives a BRMIX warning, as it starts from neutral atoms. Every run is a single point at a structure that r²SCAN relaxed in our DFT code, in a cell that a learned potential had quenched. A defect's structure is a minimum from a search about one site. It needn't be the lowest there, nor its charge the stable one. The cell has one defect for about 100 O, and a uniform background cancels any charge. Its O are matched to the perfect film's by the least movement, which also names any vacant site, and a distance from the defect is from the nearest of that site and its H. r²SCAN and LAK are meta-GGAs, and HSE06 is a screened hybrid. A shift is a core electron's binding energy, as XPS sees it, less its element's mean in the perfect cell. An initial-state shift has no hole, and is that of the depth of r²SCAN's 1s level, for the metals too. A shift with the hole comes from the cost in total energy of taking an electron from one atom's O 1s, In 3d, Ga 2p or Zn 2p shell and out of the cell, while the valence electrons relax, without spin, and the atoms and the other core electrons are held. That cost less the 1s level's depth is set against its mean over eight O, or two atoms of that metal, drawn at random from the perfect cell, and the difference is added to the initial-state shift. A defect's cell is aligned with the perfect one on the levels of the half of the atoms that lie furthest from the defect. The atoms described are any hydroxyl's O, the nearest metal to any H on metal and, where electrons are trapped, the nearby metal or pair of metals whose spheres gain most s electrons in r²SCAN. Beside an H, those must also match the metals that hold the electrons in our DFT code. If that leaves no O or no metal, the most changed one is added, which is that within 4 Å whose 1s level the defect moves most, up or down. In, Ga and Zn count as bonded to O within 2.65, 2.35 and 2.5 Å, and to H within 2.45, 2.2 and 2.25, and H to O within 1.3. An initial-state shift can have the wrong sign beside a defect: in our first 450 or so defects, r²SCAN's hole added 0.4 to 1.0 eV at a hydroxyl, and took 0.3 to 1.0 eV from a metal with trapped electrons, 0.2 ± 0.1 from a hydride's metal and 0.1 ± 0.2 from an O beside a vacancy. Beside a charged defect that was alone, with no free carriers, the shifts would be roughly 0.2 eV higher for each positive charge and lower for each negative one, which can be 100% of them, and that isn't added. The few drawn atoms leave the zero of the shifts with a hole unsure by about 0.04 eV, or 8% of a shift of 0.5 eV. In five defects' cells, a cutoff of 600 eV or four k-points moved r²SCAN's shifts by at most 0.01 eV, or 2% of their mean size. Between gases, such shifts were within about 5% of those of PySCF with all electrons, though each metal had only two or three gases. No larger cell was tried, and no second code has repeated a film. Against hydroxyls' measured O 1s shifts in eight crystalline hydroxides and oxyhydroxides, r²SCAN's were 14% (0.16 eV) off on average, mostly too small, which passes our bar of 25%. LAK's and HSE06's were 12% off. In amorphous InGaZnO₄, ZnGa₂O₄ and ZnAl₂O₄, seven separations of O 1s from a metal's line, less the same in that metal's own oxide, were 92% (0.23 eV) off in r²SCAN, which misses that bar, though the sources themselves scatter by 0.1 to 0.3 eV. The shifts of metal–metal bonds in GaSe and InSe had the right sign and were 33% too small, but are too few for a test. No shift at a vacancy or a hydride was checked."], "members": [{"member": "cell 1, site 129", "r²SCAN": 1.0}, {"member": "cell 1, site 131", "note": "Its form is shallow in r²SCAN, and may ionise in a larger cell.", "r²SCAN": 0.0}, {"member": "cell 1, site 141", "r²SCAN": 0.0}, {"member": "cell 1, site 148", "note": "Its form is shallow in r²SCAN, and may ionise in a larger cell.", "r²SCAN": 0.0}, {"member": "cell 2, site 101", "r²SCAN": 0.0}, {"member": "cell 2, site 143", "r²SCAN": 1.0}, {"member": "cell 2, site 79", "note": "Its form is shallow in r²SCAN, and may ionise in a larger cell.", "r²SCAN": 0.0}, {"member": "cell 2, site 94", "r²SCAN": 0.0}, {"member": "cell 3, site 128", "note": "Its form is shallow in r²SCAN, and may ionise in a larger cell.", "r²SCAN": 0.0}, {"member": "cell 3, site 145", "r²SCAN": 0.0}, {"member": "cell 3, site 78", "note": "Its form leaves a lasting rearrangement of the film.", "r²SCAN": 1.0}, {"member": "cell 3, site 88", "r²SCAN": 0.0}, {"member": "cell 4, site 113", "note": "Its form is shallow in r²SCAN, and may ionise in a larger cell.", "r²SCAN": 0.0}, {"member": "cell 4, site 115", "r²SCAN": 0.0}, {"member": "cell 4, site 76", "r²SCAN": 0.0}, {"member": "cell 4, site 79", "note": "Its form is shallow in r²SCAN, and may ionise in a larger cell.", "r²SCAN": 1.0}, {"member": "cell 5, site 104", "note": "Its form is shallow in r²SCAN, and may ionise in a larger cell.", "r²SCAN": 0.0}, {"member": "cell 5, site 147", "r²SCAN": 0.0}, {"member": "cell 5, site 81", "note": "Its form is shallow in r²SCAN, and may ionise in a larger cell.", "r²SCAN": 0.0}, {"member": "cell 5, site 98", "r²SCAN": 0.0}, {"member": "cell 6, site 103", "note": "Its form is shallow in r²SCAN, and may ionise in a larger cell.", "r²SCAN": 0.0}, {"member": "cell 6, site 120", "note": "Its form is shallow in r²SCAN, and may ionise in a larger cell.", "r²SCAN": 0.0}, {"member": "cell 6, site 72", "note": "Its form leaves a lasting rearrangement of the film.", "r²SCAN": 0.0}, {"member": "cell 6, site 99", "note": "Its form leaves a lasting rearrangement of the film.", "r²SCAN": 0.0}]}, {"quantity": "the change from the perfect film in the mean initial-state shift of the O within 4 Å of the defect at charge +2, in eV", "methods_and_checks": ["Plane-wave PAW DFT in VASP 6.6.1, with the potentials In_d, Ga_d_GW, Zn, O and H, at 450 eV, in a periodic amorphous cell of about 72 metal atoms, made self-consistent at the one k-point (¼, ¼, ¼). Each run begins with a rough one in PBEsol, which in a charged cell gives a BRMIX warning, as it starts from neutral atoms. Every run is a single point at a structure that r²SCAN relaxed in our DFT code, in a cell that a learned potential had quenched. A defect's structure is a minimum from a search about one site. It needn't be the lowest there, nor its charge the stable one. The cell has one defect for about 100 O, and a uniform background cancels any charge. Its O are matched to the perfect film's by the least movement, which also names any vacant site, and a distance from the defect is from the nearest of that site and its H. r²SCAN and LAK are meta-GGAs, and HSE06 is a screened hybrid. A shift is a core electron's binding energy, as XPS sees it, less its element's mean in the perfect cell. An initial-state shift has no hole, and is that of the depth of r²SCAN's 1s level, for the metals too. A shift with the hole comes from the cost in total energy of taking an electron from one atom's O 1s, In 3d, Ga 2p or Zn 2p shell and out of the cell, while the valence electrons relax, without spin, and the atoms and the other core electrons are held. That cost less the 1s level's depth is set against its mean over eight O, or two atoms of that metal, drawn at random from the perfect cell, and the difference is added to the initial-state shift. A defect's cell is aligned with the perfect one on the levels of the half of the atoms that lie furthest from the defect. The atoms described are any hydroxyl's O, the nearest metal to any H on metal and, where electrons are trapped, the nearby metal or pair of metals whose spheres gain most s electrons in r²SCAN. Beside an H, those must also match the metals that hold the electrons in our DFT code. If that leaves no O or no metal, the most changed one is added, which is that within 4 Å whose 1s level the defect moves most, up or down. In, Ga and Zn count as bonded to O within 2.65, 2.35 and 2.5 Å, and to H within 2.45, 2.2 and 2.25, and H to O within 1.3. An initial-state shift can have the wrong sign beside a defect: in our first 450 or so defects, r²SCAN's hole added 0.4 to 1.0 eV at a hydroxyl, and took 0.3 to 1.0 eV from a metal with trapped electrons, 0.2 ± 0.1 from a hydride's metal and 0.1 ± 0.2 from an O beside a vacancy. Beside a charged defect that was alone, with no free carriers, the shifts would be roughly 0.2 eV higher for each positive charge and lower for each negative one, which can be 100% of them, and that isn't added. The few drawn atoms leave the zero of the shifts with a hole unsure by about 0.04 eV, or 8% of a shift of 0.5 eV. In five defects' cells, a cutoff of 600 eV or four k-points moved r²SCAN's shifts by at most 0.01 eV, or 2% of their mean size. Between gases, such shifts were within about 5% of those of PySCF with all electrons, though each metal had only two or three gases. No larger cell was tried, and no second code has repeated a film. Against hydroxyls' measured O 1s shifts in eight crystalline hydroxides and oxyhydroxides, r²SCAN's were 14% (0.16 eV) off on average, mostly too small, which passes our bar of 25%. LAK's and HSE06's were 12% off. In amorphous InGaZnO₄, ZnGa₂O₄ and ZnAl₂O₄, seven separations of O 1s from a metal's line, less the same in that metal's own oxide, were 92% (0.23 eV) off in r²SCAN, which misses that bar, though the sources themselves scatter by 0.1 to 0.3 eV. The shifts of metal–metal bonds in GaSe and InSe had the right sign and were 33% too small, but are too few for a test. No shift at a vacancy or a hydride was checked."], "members": [{"member": "cell 1, site 129", "note": "Its form leaves a lasting rearrangement of the film.", "r²SCAN": 0.32}, {"member": "cell 1, site 131", "r²SCAN": 0.14}, {"member": "cell 1, site 141", "note": "Its form leaves a lasting rearrangement of the film.", "r²SCAN": -0.17}, {"member": "cell 1, site 148", "r²SCAN": -0.02}, {"member": "cell 2, site 101", "r²SCAN": 0.28}, {"member": "cell 2, site 143", "note": "Its form leaves a lasting rearrangement of the film.", "r²SCAN": 0.36}, {"member": "cell 2, site 79", "r²SCAN": 0.03}, {"member": "cell 2, site 94", "r²SCAN": 0.02}, {"member": "cell 3, site 128"}, {"member": "cell 3, site 145", "note": "Its form lies over another that a wider search found at its site.", "r²SCAN": 0.17}, {"member": "cell 3, site 78"}, {"member": "cell 3, site 88", "note": "Its form leaves a lasting rearrangement of the film. Its form lies over another that a wider search found at its site.", "r²SCAN": 0.21}, {"member": "cell 3, site 88, from a later search", "r²SCAN": 0.08}, {"member": "cell 4, site 113", "r²SCAN": 0.05}, {"member": "cell 4, site 115", "r²SCAN": 0.37}, {"member": "cell 4, site 76", "r²SCAN": 0.32}, {"member": "cell 4, site 79", "note": "Its form leaves a lasting rearrangement of the film.", "r²SCAN": 0.24}, {"member": "cell 5, site 104", "r²SCAN": 0.3}, {"member": "cell 5, site 147"}, {"member": "cell 5, site 81", "note": "Its form leaves a lasting rearrangement of the film.", "r²SCAN": 0.14}, {"member": "cell 5, site 98", "note": "Its form leaves a lasting rearrangement of the film."}, {"member": "cell 6, site 103", "r²SCAN": 0.09}, {"member": "cell 6, site 120", "note": "Its form leaves a lasting rearrangement of the film.", "r²SCAN": 0.16}, {"member": "cell 6, site 72", "note": "Its form relaxes to another structure in HSE06."}, {"member": "cell 6, site 99", "note": "Its form leaves a lasting rearrangement of the film.", "r²SCAN": 0.24}]}, {"quantity": "the change from the perfect film in the number of the cell's O with an initial-state shift of over +0.8 eV at charge +2", "methods_and_checks": ["Plane-wave PAW DFT in VASP 6.6.1, with the potentials In_d, Ga_d_GW, Zn, O and H, at 450 eV, in a periodic amorphous cell of about 72 metal atoms, made self-consistent at the one k-point (¼, ¼, ¼). Each run begins with a rough one in PBEsol, which in a charged cell gives a BRMIX warning, as it starts from neutral atoms. Every run is a single point at a structure that r²SCAN relaxed in our DFT code, in a cell that a learned potential had quenched. A defect's structure is a minimum from a search about one site. It needn't be the lowest there, nor its charge the stable one. The cell has one defect for about 100 O, and a uniform background cancels any charge. Its O are matched to the perfect film's by the least movement, which also names any vacant site, and a distance from the defect is from the nearest of that site and its H. r²SCAN and LAK are meta-GGAs, and HSE06 is a screened hybrid. A shift is a core electron's binding energy, as XPS sees it, less its element's mean in the perfect cell. An initial-state shift has no hole, and is that of the depth of r²SCAN's 1s level, for the metals too. A shift with the hole comes from the cost in total energy of taking an electron from one atom's O 1s, In 3d, Ga 2p or Zn 2p shell and out of the cell, while the valence electrons relax, without spin, and the atoms and the other core electrons are held. That cost less the 1s level's depth is set against its mean over eight O, or two atoms of that metal, drawn at random from the perfect cell, and the difference is added to the initial-state shift. A defect's cell is aligned with the perfect one on the levels of the half of the atoms that lie furthest from the defect. The atoms described are any hydroxyl's O, the nearest metal to any H on metal and, where electrons are trapped, the nearby metal or pair of metals whose spheres gain most s electrons in r²SCAN. Beside an H, those must also match the metals that hold the electrons in our DFT code. If that leaves no O or no metal, the most changed one is added, which is that within 4 Å whose 1s level the defect moves most, up or down. In, Ga and Zn count as bonded to O within 2.65, 2.35 and 2.5 Å, and to H within 2.45, 2.2 and 2.25, and H to O within 1.3. An initial-state shift can have the wrong sign beside a defect: in our first 450 or so defects, r²SCAN's hole added 0.4 to 1.0 eV at a hydroxyl, and took 0.3 to 1.0 eV from a metal with trapped electrons, 0.2 ± 0.1 from a hydride's metal and 0.1 ± 0.2 from an O beside a vacancy. Beside a charged defect that was alone, with no free carriers, the shifts would be roughly 0.2 eV higher for each positive charge and lower for each negative one, which can be 100% of them, and that isn't added. The few drawn atoms leave the zero of the shifts with a hole unsure by about 0.04 eV, or 8% of a shift of 0.5 eV. In five defects' cells, a cutoff of 600 eV or four k-points moved r²SCAN's shifts by at most 0.01 eV, or 2% of their mean size. Between gases, such shifts were within about 5% of those of PySCF with all electrons, though each metal had only two or three gases. No larger cell was tried, and no second code has repeated a film. Against hydroxyls' measured O 1s shifts in eight crystalline hydroxides and oxyhydroxides, r²SCAN's were 14% (0.16 eV) off on average, mostly too small, which passes our bar of 25%. LAK's and HSE06's were 12% off. In amorphous InGaZnO₄, ZnGa₂O₄ and ZnAl₂O₄, seven separations of O 1s from a metal's line, less the same in that metal's own oxide, were 92% (0.23 eV) off in r²SCAN, which misses that bar, though the sources themselves scatter by 0.1 to 0.3 eV. The shifts of metal–metal bonds in GaSe and InSe had the right sign and were 33% too small, but are too few for a test. No shift at a vacancy or a hydride was checked."], "members": [{"member": "cell 1, site 129", "note": "Its form leaves a lasting rearrangement of the film.", "r²SCAN": 1.0}, {"member": "cell 1, site 131", "r²SCAN": 0.0}, {"member": "cell 1, site 141", "note": "Its form leaves a lasting rearrangement of the film.", "r²SCAN": -1.0}, {"member": "cell 1, site 148", "r²SCAN": 0.0}, {"member": "cell 2, site 101", "r²SCAN": 0.0}, {"member": "cell 2, site 143", "note": "Its form leaves a lasting rearrangement of the film.", "r²SCAN": 0.0}, {"member": "cell 2, site 79", "r²SCAN": 1.0}, {"member": "cell 2, site 94", "r²SCAN": 0.0}, {"member": "cell 3, site 128", "r²SCAN": 0.0}, {"member": "cell 3, site 145", "note": "Its form lies over another that a wider search found at its site.", "r²SCAN": 0.0}, {"member": "cell 3, site 78", "r²SCAN": 2.0}, {"member": "cell 3, site 88", "note": "Its form leaves a lasting rearrangement of the film. Its form lies over another that a wider search found at its site.", "r²SCAN": 2.0}, {"member": "cell 3, site 88, from a later search", "r²SCAN": 0.0}, {"member": "cell 4, site 113", "r²SCAN": 0.0}, {"member": "cell 4, site 115", "r²SCAN": 3.0}, {"member": "cell 4, site 76", "r²SCAN": 1.0}, {"member": "cell 4, site 79", "note": "Its form leaves a lasting rearrangement of the film.", "r²SCAN": 1.0}, {"member": "cell 5, site 104", "r²SCAN": 0.0}, {"member": "cell 5, site 147", "r²SCAN": 0.0}, {"member": "cell 5, site 81", "note": "Its form leaves a lasting rearrangement of the film.", "r²SCAN": -1.0}, {"member": "cell 5, site 98", "note": "Its form leaves a lasting rearrangement of the film.", "r²SCAN": 0.0}, {"member": "cell 6, site 103", "r²SCAN": 1.0}, {"member": "cell 6, site 120", "note": "Its form leaves a lasting rearrangement of the film.", "r²SCAN": 1.0}, {"member": "cell 6, site 72", "note": "Its form relaxes to another structure in HSE06.", "r²SCAN": 0.0}, {"member": "cell 6, site 99", "note": "Its form leaves a lasting rearrangement of the film.", "r²SCAN": 1.0}]}, {"quantity": "the O 1s shift of the most changed O within 4 Å at charge 0, with the hole, in eV", "methods_and_checks": ["Plane-wave PAW DFT in VASP 6.6.1, with the potentials In_d, Ga_d_GW, Zn, O and H, at 450 eV, in a periodic amorphous cell of about 72 metal atoms, made self-consistent at the one k-point (¼, ¼, ¼). Each run begins with a rough one in PBEsol, which in a charged cell gives a BRMIX warning, as it starts from neutral atoms. Every run is a single point at a structure that r²SCAN relaxed in our DFT code, in a cell that a learned potential had quenched. A defect's structure is a minimum from a search about one site. It needn't be the lowest there, nor its charge the stable one. The cell has one defect for about 100 O, and a uniform background cancels any charge. Its O are matched to the perfect film's by the least movement, which also names any vacant site, and a distance from the defect is from the nearest of that site and its H. r²SCAN and LAK are meta-GGAs, and HSE06 is a screened hybrid. A shift is a core electron's binding energy, as XPS sees it, less its element's mean in the perfect cell. An initial-state shift has no hole, and is that of the depth of r²SCAN's 1s level, for the metals too. A shift with the hole comes from the cost in total energy of taking an electron from one atom's O 1s, In 3d, Ga 2p or Zn 2p shell and out of the cell, while the valence electrons relax, without spin, and the atoms and the other core electrons are held. That cost less the 1s level's depth is set against its mean over eight O, or two atoms of that metal, drawn at random from the perfect cell, and the difference is added to the initial-state shift. A defect's cell is aligned with the perfect one on the levels of the half of the atoms that lie furthest from the defect. The atoms described are any hydroxyl's O, the nearest metal to any H on metal and, where electrons are trapped, the nearby metal or pair of metals whose spheres gain most s electrons in r²SCAN. Beside an H, those must also match the metals that hold the electrons in our DFT code. If that leaves no O or no metal, the most changed one is added, which is that within 4 Å whose 1s level the defect moves most, up or down. In, Ga and Zn count as bonded to O within 2.65, 2.35 and 2.5 Å, and to H within 2.45, 2.2 and 2.25, and H to O within 1.3. An initial-state shift can have the wrong sign beside a defect: in our first 450 or so defects, r²SCAN's hole added 0.4 to 1.0 eV at a hydroxyl, and took 0.3 to 1.0 eV from a metal with trapped electrons, 0.2 ± 0.1 from a hydride's metal and 0.1 ± 0.2 from an O beside a vacancy. Beside a charged defect that was alone, with no free carriers, the shifts would be roughly 0.2 eV higher for each positive charge and lower for each negative one, which can be 100% of them, and that isn't added. The few drawn atoms leave the zero of the shifts with a hole unsure by about 0.04 eV, or 8% of a shift of 0.5 eV. In five defects' cells, a cutoff of 600 eV or four k-points moved r²SCAN's shifts by at most 0.01 eV, or 2% of their mean size. Between gases, such shifts were within about 5% of those of PySCF with all electrons, though each metal had only two or three gases. No larger cell was tried, and no second code has repeated a film. Against hydroxyls' measured O 1s shifts in eight crystalline hydroxides and oxyhydroxides, r²SCAN's were 14% (0.16 eV) off on average, mostly too small, which passes our bar of 25%. LAK's and HSE06's were 12% off. In amorphous InGaZnO₄, ZnGa₂O₄ and ZnAl₂O₄, seven separations of O 1s from a metal's line, less the same in that metal's own oxide, were 92% (0.23 eV) off in r²SCAN, which misses that bar, though the sources themselves scatter by 0.1 to 0.3 eV. The shifts of metal–metal bonds in GaSe and InSe had the right sign and were 33% too small, but are too few for a test. No shift at a vacancy or a hydride was checked."], "members": [{"member": "cell 1, site 129, O 117 (Zn4)", "r²SCAN": -0.07, "LAK": -0.09, "HSE06": -0.07}, {"member": "cell 1, site 131, O 88 (In3Zn)", "note": "Its form is shallow in r²SCAN, and may ionise in a larger cell.", "HSE06": 0.14}, {"member": "cell 1, site 141, O 123 (InZn2)", "r²SCAN": -0.56, "LAK": -0.56, "HSE06": -0.56}, {"note": "Its form is shallow in r²SCAN, and may ionise in a larger cell.", "r²SCAN": 0.16, "LAK": 0.15, "HSE06": 0.17}, {"r²SCAN": 0.32, "LAK": 0.3, "HSE06": 0.32}, {"r²SCAN": 0.5, "LAK": 0.51, "HSE06": 0.55}, {"member": "cell 2, site 79, O 94 (Zn4)", "note": "Its form is shallow in r²SCAN, and may ionise in a larger cell.", "r²SCAN": 0.18}, {"member": "cell 2, site 94, O 124 (Zn4)", "r²SCAN": 0.18, "LAK": 0.15}, {"note": "Its form is shallow in r²SCAN, and may ionise in a larger cell.", "r²SCAN": -0.39, "LAK": -0.4, "HSE06": -0.44}, {"r²SCAN": -0.36, "LAK": -0.39, "HSE06": -0.38}, {"member": "cell 3, site 78, O 137 (Zn4)", "note": "Its form leaves a lasting rearrangement of the film.", "r²SCAN": 0.54, "LAK": 0.54, "HSE06": 0.58}, {"member": "cell 3, site 88, O 135 (InZn2)", "r²SCAN": -0.66, "LAK": -0.65, "HSE06": -0.66}, {"note": "Its form is shallow in r²SCAN, and may ionise in a larger cell.", "r²SCAN": 0.16, "LAK": 0.14}, {"r²SCAN": -0.55, "LAK": -0.54, "HSE06": -0.62}, {"r²SCAN": -0.06, "LAK": -0.06, "HSE06": -0.07}, {"member": "cell 4, site 79, O 109 (Zn4)", "note": "Its form is shallow in r²SCAN, and may ionise in a larger cell.", "r²SCAN": 0.42, "LAK": 0.41, "HSE06": 0.43}, {"member": "cell 5, site 104, O 114 (In2Zn2)", "note": "Its form is shallow in r²SCAN, and may ionise in a larger cell.", "r²SCAN": 0.16, "LAK": 0.14, "HSE06": 0.17}, {"LAK": -0.2, "HSE06": -0.21}, {"member": "cell 5, site 81, O 136 (Zn5)", "note": "Its form is shallow in r²SCAN, and may ionise in a larger cell.", "r²SCAN": 0.15}, {"member": "cell 5, site 98, O 144 (InZn4)", "r²SCAN": -0.17, "HSE06": -0.18}, {"member": "cell 6, site 103, O 120 (InZn3)", "note": "Its form is shallow in r²SCAN, and may ionise in a larger cell.", "r²SCAN": -0.33, "LAK": -0.39, "HSE06": -0.37}, {"member": "cell 6, site 120, O 121 (InZn3)", "note": "Its form is shallow in r²SCAN, and may ionise in a larger cell.", "r²SCAN": -0.26, "LAK": -0.26, "HSE06": -0.28}, {"note": "Its form leaves a lasting rearrangement of the film.", "r²SCAN": -0.04, "LAK": -0.05, "HSE06": -0.09}, {"member": "cell 6, site 99, O 148 (InZn3)", "note": "Its form leaves a lasting rearrangement of the film.", "LAK": 0.2, "HSE06": 0.18}]}, {"quantity": "the O 1s shift of the most changed O within 4 Å at charge +2, with the hole, in eV", "methods_and_checks": ["Plane-wave PAW DFT in VASP 6.6.1, with the potentials In_d, Ga_d_GW, Zn, O and H, at 450 eV, in a periodic amorphous cell of about 72 metal atoms, made self-consistent at the one k-point (¼, ¼, ¼). Each run begins with a rough one in PBEsol, which in a charged cell gives a BRMIX warning, as it starts from neutral atoms. Every run is a single point at a structure that r²SCAN relaxed in our DFT code, in a cell that a learned potential had quenched. A defect's structure is a minimum from a search about one site. It needn't be the lowest there, nor its charge the stable one. The cell has one defect for about 100 O, and a uniform background cancels any charge. Its O are matched to the perfect film's by the least movement, which also names any vacant site, and a distance from the defect is from the nearest of that site and its H. r²SCAN and LAK are meta-GGAs, and HSE06 is a screened hybrid. A shift is a core electron's binding energy, as XPS sees it, less its element's mean in the perfect cell. An initial-state shift has no hole, and is that of the depth of r²SCAN's 1s level, for the metals too. A shift with the hole comes from the cost in total energy of taking an electron from one atom's O 1s, In 3d, Ga 2p or Zn 2p shell and out of the cell, while the valence electrons relax, without spin, and the atoms and the other core electrons are held. That cost less the 1s level's depth is set against its mean over eight O, or two atoms of that metal, drawn at random from the perfect cell, and the difference is added to the initial-state shift. A defect's cell is aligned with the perfect one on the levels of the half of the atoms that lie furthest from the defect. The atoms described are any hydroxyl's O, the nearest metal to any H on metal and, where electrons are trapped, the nearby metal or pair of metals whose spheres gain most s electrons in r²SCAN. Beside an H, those must also match the metals that hold the electrons in our DFT code. If that leaves no O or no metal, the most changed one is added, which is that within 4 Å whose 1s level the defect moves most, up or down. In, Ga and Zn count as bonded to O within 2.65, 2.35 and 2.5 Å, and to H within 2.45, 2.2 and 2.25, and H to O within 1.3. An initial-state shift can have the wrong sign beside a defect: in our first 450 or so defects, r²SCAN's hole added 0.4 to 1.0 eV at a hydroxyl, and took 0.3 to 1.0 eV from a metal with trapped electrons, 0.2 ± 0.1 from a hydride's metal and 0.1 ± 0.2 from an O beside a vacancy. Beside a charged defect that was alone, with no free carriers, the shifts would be roughly 0.2 eV higher for each positive charge and lower for each negative one, which can be 100% of them, and that isn't added. The few drawn atoms leave the zero of the shifts with a hole unsure by about 0.04 eV, or 8% of a shift of 0.5 eV. In five defects' cells, a cutoff of 600 eV or four k-points moved r²SCAN's shifts by at most 0.01 eV, or 2% of their mean size. Between gases, such shifts were within about 5% of those of PySCF with all electrons, though each metal had only two or three gases. No larger cell was tried, and no second code has repeated a film. Against hydroxyls' measured O 1s shifts in eight crystalline hydroxides and oxyhydroxides, r²SCAN's were 14% (0.16 eV) off on average, mostly too small, which passes our bar of 25%. LAK's and HSE06's were 12% off. In amorphous InGaZnO₄, ZnGa₂O₄ and ZnAl₂O₄, seven separations of O 1s from a metal's line, less the same in that metal's own oxide, were 92% (0.23 eV) off in r²SCAN, which misses that bar, though the sources themselves scatter by 0.1 to 0.3 eV. The shifts of metal–metal bonds in GaSe and InSe had the right sign and were 33% too small, but are too few for a test. No shift at a vacancy or a hydride was checked."], "members": [{"member": "cell 1, site 129, O 124 (InZn3)", "note": "Its form leaves a lasting rearrangement of the film.", "r²SCAN": 0.67, "LAK": 0.68, "HSE06": 0.72}, {"member": "cell 1, site 131, O 146 (Zn4)", "r²SCAN": -0.03, "LAK": -0.05, "HSE06": -0.05}, {"member": "cell 1, site 141, O 132 (In2Zn2)", "note": "Its form leaves a lasting rearrangement of the film.", "r²SCAN": -0.67, "LAK": -0.68, "HSE06": -0.68}, {"member": "cell 1, site 148, O 111 (Zn4)", "r²SCAN": -0.4, "LAK": -0.46, "HSE06": -0.46}, {"LAK": 0.26, "HSE06": 0.26}, {"note": "Its form leaves a lasting rearrangement of the film.", "r²SCAN": 0.46, "LAK": 0.47, "HSE06": 0.46}, {"member": "cell 2, site 79, O 73 (Zn4)", "LAK": 0.72}, {"r²SCAN": -0.21, "LAK": -0.24, "HSE06": -0.21}, {"note": "Its form lies over another that a wider search found at its site.", "r²SCAN": 0.34, "LAK": 0.38, "HSE06": 0.38}, {"member": "cell 3, site 78, O 82 (In2Zn2)", "r²SCAN": 0.6, "LAK": 0.66, "HSE06": 0.72}, {"member": "cell 3, site 88, O 126 (Zn4)", "note": "Its form leaves a lasting rearrangement of the film. Its form lies over another that a wider search found at its site.", "r²SCAN": 0.64, "LAK": 0.68, "HSE06": 0.7}, {"member": "cell 3, site 88, from a later search, O 126 (Zn4)", "r²SCAN": 0.45, "LAK": 0.48, "HSE06": 0.47}, {"r²SCAN": -0.17, "LAK": -0.15, "HSE06": -0.17}, {"r²SCAN": 0.81, "LAK": 0.85, "HSE06": 0.87}, {"r²SCAN": 0.49, "LAK": 0.53, "HSE06": 0.52}, {"member": "cell 4, site 79, O 109 (Zn4)", "note": "Its form leaves a lasting rearrangement of the film.", "r²SCAN": 0.48, "LAK": 0.48, "HSE06": 0.5}, {"member": "cell 5, site 104, O 114 (In2Zn2)", "r²SCAN": 0.47, "LAK": 0.49, "HSE06": 0.52}, {"r²SCAN": 0.35, "LAK": 0.4, "HSE06": 0.45}, {"member": "cell 5, site 81, O 74 (Zn5)", "note": "Its form leaves a lasting rearrangement of the film.", "r²SCAN": 0.51, "LAK": 0.51, "HSE06": 0.57}, {"member": "cell 5, site 98, O 100 (InZn3)", "note": "Its form leaves a lasting rearrangement of the film.", "r²SCAN": 0.52, "LAK": 0.55, "HSE06": 0.58}, {"member": "cell 6, site 103, O 127 (InZn3)", "r²SCAN": 0.1, "LAK": 0.1}, {"member": "cell 6, site 120, O 135 (Zn4)", "note": "Its form leaves a lasting rearrangement of the film.", "r²SCAN": 0.87, "LAK": 0.9, "HSE06": 0.92}, {"note": "Its form relaxes to another structure in HSE06.", "r²SCAN": 0.09, "LAK": 0.08, "HSE06": 0.06}, {"member": "cell 6, site 99, O 124 (InZn3)", "note": "Its form leaves a lasting rearrangement of the film.", "r²SCAN": 0.76, "LAK": 0.8, "HSE06": 0.83}]}, {"quantity": "the Zn 2p shift of a metal with a share of the trapped electrons at charge 0, with the hole, in eV", "methods_and_checks": ["Plane-wave PAW DFT in VASP 6.6.1, with the potentials In_d, Ga_d_GW, Zn, O and H, at 450 eV, in a periodic amorphous cell of about 72 metal atoms, made self-consistent at the one k-point (¼, ¼, ¼). Each run begins with a rough one in PBEsol, which in a charged cell gives a BRMIX warning, as it starts from neutral atoms. Every run is a single point at a structure that r²SCAN relaxed in our DFT code, in a cell that a learned potential had quenched. A defect's structure is a minimum from a search about one site. It needn't be the lowest there, nor its charge the stable one. The cell has one defect for about 100 O, and a uniform background cancels any charge. Its O are matched to the perfect film's by the least movement, which also names any vacant site, and a distance from the defect is from the nearest of that site and its H. r²SCAN and LAK are meta-GGAs, and HSE06 is a screened hybrid. A shift is a core electron's binding energy, as XPS sees it, less its element's mean in the perfect cell. An initial-state shift has no hole, and is that of the depth of r²SCAN's 1s level, for the metals too. A shift with the hole comes from the cost in total energy of taking an electron from one atom's O 1s, In 3d, Ga 2p or Zn 2p shell and out of the cell, while the valence electrons relax, without spin, and the atoms and the other core electrons are held. That cost less the 1s level's depth is set against its mean over eight O, or two atoms of that metal, drawn at random from the perfect cell, and the difference is added to the initial-state shift. A defect's cell is aligned with the perfect one on the levels of the half of the atoms that lie furthest from the defect. The atoms described are any hydroxyl's O, the nearest metal to any H on metal and, where electrons are trapped, the nearby metal or pair of metals whose spheres gain most s electrons in r²SCAN. Beside an H, those must also match the metals that hold the electrons in our DFT code. If that leaves no O or no metal, the most changed one is added, which is that within 4 Å whose 1s level the defect moves most, up or down. In, Ga and Zn count as bonded to O within 2.65, 2.35 and 2.5 Å, and to H within 2.45, 2.2 and 2.25, and H to O within 1.3. An initial-state shift can have the wrong sign beside a defect: in our first 450 or so defects, r²SCAN's hole added 0.4 to 1.0 eV at a hydroxyl, and took 0.3 to 1.0 eV from a metal with trapped electrons, 0.2 ± 0.1 from a hydride's metal and 0.1 ± 0.2 from an O beside a vacancy. Beside a charged defect that was alone, with no free carriers, the shifts would be roughly 0.2 eV higher for each positive charge and lower for each negative one, which can be 100% of them, and that isn't added. The few drawn atoms leave the zero of the shifts with a hole unsure by about 0.04 eV, or 8% of a shift of 0.5 eV. In five defects' cells, a cutoff of 600 eV or four k-points moved r²SCAN's shifts by at most 0.01 eV, or 2% of their mean size. Between gases, such shifts were within about 5% of those of PySCF with all electrons, though each metal had only two or three gases. No larger cell was tried, and no second code has repeated a film. Against hydroxyls' measured O 1s shifts in eight crystalline hydroxides and oxyhydroxides, r²SCAN's were 14% (0.16 eV) off on average, mostly too small, which passes our bar of 25%. LAK's and HSE06's were 12% off. In amorphous InGaZnO₄, ZnGa₂O₄ and ZnAl₂O₄, seven separations of O 1s from a metal's line, less the same in that metal's own oxide, were 92% (0.23 eV) off in r²SCAN, which misses that bar, though the sources themselves scatter by 0.1 to 0.3 eV. The shifts of metal–metal bonds in GaSe and InSe had the right sign and were 33% too small, but are too few for a test. No shift at a vacancy or a hydride was checked."], "members": [{"member": "cell 1, site 129, Zn 20 (3 O)", "LAK": 0.24}, {"member": "cell 1, site 129, Zn 56 (2 O)", "r²SCAN": 0.73, "LAK": 0.73, "HSE06": 0.73}, {"member": "cell 1, site 131, Zn 58 (3 O)", "note": "Its form is shallow in r²SCAN, and may ionise in a larger cell.", "r²SCAN": -0.33, "LAK": -0.39, "HSE06": -0.43}, {"member": "cell 1, site 148, Zn 14 (3 O)", "note": "Its form is shallow in r²SCAN, and may ionise in a larger cell.", "r²SCAN": -0.34, "LAK": -0.4, "HSE06": -0.5}, {"member": "cell 1, site 148, Zn 40 (3 O)", "note": "Its form is shallow in r²SCAN, and may ionise in a larger cell.", "r²SCAN": -0.45, "LAK": -0.52, "HSE06": -0.65}, {"r²SCAN": -0.27, "LAK": -0.41, "HSE06": -0.32}, {"r²SCAN": 0.05, "LAK": -0.04, "HSE06": 0.0}, {"member": "cell 2, site 79, Zn 63 (3 O)", "note": "Its form is shallow in r²SCAN, and may ionise in a larger cell.", "r²SCAN": -0.05, "LAK": -0.18, "HSE06": -0.15}, {"member": "cell 2, site 94, Zn 71 (3 O)", "r²SCAN": 0.14, "LAK": 0.08, "HSE06": 0.08}, {"note": "Its form is shallow in r²SCAN, and may ionise in a larger cell.", "r²SCAN": -0.01, "LAK": -0.06, "HSE06": -0.05}, {"r²SCAN": -0.03, "LAK": -0.06, "HSE06": -0.08}, {"r²SCAN": -0.03, "LAK": -0.07}, {"member": "cell 3, site 88, Zn 13 (2 O)", "r²SCAN": 0.53, "LAK": 0.52, "HSE06": 0.53}, {"member": "cell 3, site 88, Zn 63 (2 O)", "r²SCAN": 0.54, "LAK": 0.54, "HSE06": 0.54}, {"note": "Its form is shallow in r²SCAN, and may ionise in a larger cell.", "r²SCAN": 0.06, "LAK": 0.0, "HSE06": -0.01}, {"note": "Its form is shallow in r²SCAN, and may ionise in a larger cell.", "r²SCAN": 0.14, "LAK": 0.08, "HSE06": 0.08}, {"r²SCAN": 0.24, "LAK": 0.21, "HSE06": 0.2}, {"member": "cell 4, site 76, Zn 29 (3 O)", "r²SCAN": 0.02, "LAK": -0.03, "HSE06": -0.02}, {"member": "cell 4, site 76, Zn 52 (3 O)", "r²SCAN": 0.09, "LAK": 0.05, "HSE06": 0.04}, {"r²SCAN": -0.01, "LAK": -0.08, "HSE06": -0.06}, {"member": "cell 5, site 81, Zn 12 (3 O)", "note": "Its form is shallow in r²SCAN, and may ionise in a larger cell.", "r²SCAN": 0.15, "HSE06": 0.07}, {"member": "cell 5, site 98, Zn 47 (3 O)", "r²SCAN": 0.29, "HSE06": 0.27}, {"member": "cell 5, site 98, Zn 61 (3 O)", "r²SCAN": 0.34, "LAK": 0.3}, {"member": "cell 6, site 103, Zn 56 (3 O)", "note": "Its form is shallow in r²SCAN, and may ionise in a larger cell.", "r²SCAN": -0.46, "LAK": -0.51, "HSE06": -0.56}, {"member": "cell 6, site 120, Zn 38 (3 O)", "note": "Its form is shallow in r²SCAN, and may ionise in a larger cell.", "r²SCAN": 0.09, "LAK": 0.05, "HSE06": 0.03}, {"member": "cell 6, site 120, Zn 41 (3 O)", "note": "Its form is shallow in r²SCAN, and may ionise in a larger cell.", "LAK": -0.16}, {"member": "cell 6, site 99, Zn 22 (3 O)", "note": "Its form leaves a lasting rearrangement of the film.", "LAK": -0.28, "HSE06": -0.28}, {"member": "cell 6, site 99, Zn 55 (2 O)", "note": "Its form leaves a lasting rearrangement of the film.", "r²SCAN": 0.41, "LAK": 0.38, "HSE06": 0.4}]}, {"quantity": "the Zn 2p shift of the most changed metal within 4 Å at charge +2, with the hole, in eV", "methods_and_checks": ["Plane-wave PAW DFT in VASP 6.6.1, with the potentials In_d, Ga_d_GW, Zn, O and H, at 450 eV, in a periodic amorphous cell of about 72 metal atoms, made self-consistent at the one k-point (¼, ¼, ¼). Each run begins with a rough one in PBEsol, which in a charged cell gives a BRMIX warning, as it starts from neutral atoms. Every run is a single point at a structure that r²SCAN relaxed in our DFT code, in a cell that a learned potential had quenched. A defect's structure is a minimum from a search about one site. It needn't be the lowest there, nor its charge the stable one. The cell has one defect for about 100 O, and a uniform background cancels any charge. Its O are matched to the perfect film's by the least movement, which also names any vacant site, and a distance from the defect is from the nearest of that site and its H. r²SCAN and LAK are meta-GGAs, and HSE06 is a screened hybrid. A shift is a core electron's binding energy, as XPS sees it, less its element's mean in the perfect cell. An initial-state shift has no hole, and is that of the depth of r²SCAN's 1s level, for the metals too. A shift with the hole comes from the cost in total energy of taking an electron from one atom's O 1s, In 3d, Ga 2p or Zn 2p shell and out of the cell, while the valence electrons relax, without spin, and the atoms and the other core electrons are held. That cost less the 1s level's depth is set against its mean over eight O, or two atoms of that metal, drawn at random from the perfect cell, and the difference is added to the initial-state shift. A defect's cell is aligned with the perfect one on the levels of the half of the atoms that lie furthest from the defect. The atoms described are any hydroxyl's O, the nearest metal to any H on metal and, where electrons are trapped, the nearby metal or pair of metals whose spheres gain most s electrons in r²SCAN. Beside an H, those must also match the metals that hold the electrons in our DFT code. If that leaves no O or no metal, the most changed one is added, which is that within 4 Å whose 1s level the defect moves most, up or down. In, Ga and Zn count as bonded to O within 2.65, 2.35 and 2.5 Å, and to H within 2.45, 2.2 and 2.25, and H to O within 1.3. An initial-state shift can have the wrong sign beside a defect: in our first 450 or so defects, r²SCAN's hole added 0.4 to 1.0 eV at a hydroxyl, and took 0.3 to 1.0 eV from a metal with trapped electrons, 0.2 ± 0.1 from a hydride's metal and 0.1 ± 0.2 from an O beside a vacancy. Beside a charged defect that was alone, with no free carriers, the shifts would be roughly 0.2 eV higher for each positive charge and lower for each negative one, which can be 100% of them, and that isn't added. The few drawn atoms leave the zero of the shifts with a hole unsure by about 0.04 eV, or 8% of a shift of 0.5 eV. In five defects' cells, a cutoff of 600 eV or four k-points moved r²SCAN's shifts by at most 0.01 eV, or 2% of their mean size. Between gases, such shifts were within about 5% of those of PySCF with all electrons, though each metal had only two or three gases. No larger cell was tried, and no second code has repeated a film. Against hydroxyls' measured O 1s shifts in eight crystalline hydroxides and oxyhydroxides, r²SCAN's were 14% (0.16 eV) off on average, mostly too small, which passes our bar of 25%. LAK's and HSE06's were 12% off. In amorphous InGaZnO₄, ZnGa₂O₄ and ZnAl₂O₄, seven separations of O 1s from a metal's line, less the same in that metal's own oxide, were 92% (0.23 eV) off in r²SCAN, which misses that bar, though the sources themselves scatter by 0.1 to 0.3 eV. The shifts of metal–metal bonds in GaSe and InSe had the right sign and were 33% too small, but are too few for a test. No shift at a vacancy or a hydride was checked."], "members": [{"member": "cell 1, site 129, Zn 20 (3 O)", "note": "Its form leaves a lasting rearrangement of the film.", "r²SCAN": 0.89, "LAK": 0.89, "HSE06": 1.02}, {"member": "cell 1, site 131, Zn 33 (3 O)", "r²SCAN": 0.6, "LAK": 0.64, "HSE06": 0.64}, {"member": "cell 1, site 148, Zn 57 (4 O)", "r²SCAN": 0.03, "LAK": 0.08, "HSE06": 0.03}, {"r²SCAN": 0.62, "LAK": 0.56, "HSE06": 0.7}, {"note": "Its form leaves a lasting rearrangement of the film.", "r²SCAN": 0.84, "LAK": 0.84, "HSE06": 0.91}, {"member": "cell 2, site 79, Zn 38 (4 O)", "r²SCAN": -0.07, "LAK": -0.08, "HSE06": -0.07}, {"member": "cell 2, site 94, Zn 19 (3 O)", "r²SCAN": 0.76, "LAK": 0.77, "HSE06": 0.83}, {"LAK": 0.7}, {"note": "Its form lies over another that a wider search found at its site.", "r²SCAN": 0.52, "LAK": 0.54, "HSE06": 0.55}, {"member": "cell 3, site 78, Zn 13 (3 O)", "r²SCAN": 0.95, "LAK": 0.99, "HSE06": 1.05}, {"member": "cell 3, site 88, Zn 55 (3 O)", "note": "Its form leaves a lasting rearrangement of the film. Its form lies over another that a wider search found at its site.", "r²SCAN": 0.8, "LAK": 0.82, "HSE06": 0.91}, {"member": "cell 3, site 88, from a later search, Zn 24 (4 O)", "r²SCAN": 0.45, "LAK": 0.49, "HSE06": 0.48}, {"r²SCAN": 0.68, "LAK": 0.66, "HSE06": 0.76}, {"r²SCAN": 1.11, "LAK": 1.12, "HSE06": 1.21}, {"member": "cell 4, site 76, Zn 66 (3 O)", "r²SCAN": 0.94, "LAK": 0.94, "HSE06": 1.03}, {"member": "cell 4, site 79, Zn 61 (3 O)", "note": "Its form leaves a lasting rearrangement of the film.", "r²SCAN": 0.87, "LAK": 0.87, "HSE06": 0.97}, {"member": "cell 5, site 104, Zn 16 (3 O)", "r²SCAN": 0.54, "LAK": 0.53, "HSE06": 0.56}, {"r²SCAN": 0.4, "LAK": 0.41, "HSE06": 0.42}, {"member": "cell 5, site 81, Zn 45 (4 O)", "note": "Its form leaves a lasting rearrangement of the film.", "LAK": 0.71, "HSE06": 0.73}, {"member": "cell 5, site 98, Zn 47 (3 O)", "note": "Its form leaves a lasting rearrangement of the film.", "r²SCAN": 0.94, "LAK": 0.94, "HSE06": 1.05}, {"member": "cell 6, site 103, Zn 23 (3 O)", "r²SCAN": 0.44, "LAK": 0.43, "HSE06": 0.51}, {"member": "cell 6, site 120, Zn 41 (4 O)", "note": "Its form leaves a lasting rearrangement of the film.", "r²SCAN": 0.3, "LAK": 0.32, "HSE06": 0.35}, {"member": "cell 6, site 72, Zn 15 (4 O)", "note": "Its form relaxes to another structure in HSE06.", "r²SCAN": 0.09, "LAK": 0.09}, {"member": "cell 6, site 99, Zn 37 (3 O)", "note": "Its form leaves a lasting rearrangement of the film.", "r²SCAN": 0.85, "LAK": 0.88, "HSE06": 0.94}]}, {"quantity": "the In 3d shift of a metal with a share of the trapped electrons at charge 0, with the hole, in eV", "methods_and_checks": ["Plane-wave PAW DFT in VASP 6.6.1, with the potentials In_d, Ga_d_GW, Zn, O and H, at 450 eV, in a periodic amorphous cell of about 72 metal atoms, made self-consistent at the one k-point (¼, ¼, ¼). Each run begins with a rough one in PBEsol, which in a charged cell gives a BRMIX warning, as it starts from neutral atoms. Every run is a single point at a structure that r²SCAN relaxed in our DFT code, in a cell that a learned potential had quenched. A defect's structure is a minimum from a search about one site. It needn't be the lowest there, nor its charge the stable one. The cell has one defect for about 100 O, and a uniform background cancels any charge. Its O are matched to the perfect film's by the least movement, which also names any vacant site, and a distance from the defect is from the nearest of that site and its H. r²SCAN and LAK are meta-GGAs, and HSE06 is a screened hybrid. A shift is a core electron's binding energy, as XPS sees it, less its element's mean in the perfect cell. An initial-state shift has no hole, and is that of the depth of r²SCAN's 1s level, for the metals too. A shift with the hole comes from the cost in total energy of taking an electron from one atom's O 1s, In 3d, Ga 2p or Zn 2p shell and out of the cell, while the valence electrons relax, without spin, and the atoms and the other core electrons are held. That cost less the 1s level's depth is set against its mean over eight O, or two atoms of that metal, drawn at random from the perfect cell, and the difference is added to the initial-state shift. A defect's cell is aligned with the perfect one on the levels of the half of the atoms that lie furthest from the defect. The atoms described are any hydroxyl's O, the nearest metal to any H on metal and, where electrons are trapped, the nearby metal or pair of metals whose spheres gain most s electrons in r²SCAN. Beside an H, those must also match the metals that hold the electrons in our DFT code. If that leaves no O or no metal, the most changed one is added, which is that within 4 Å whose 1s level the defect moves most, up or down. In, Ga and Zn count as bonded to O within 2.65, 2.35 and 2.5 Å, and to H within 2.45, 2.2 and 2.25, and H to O within 1.3. An initial-state shift can have the wrong sign beside a defect: in our first 450 or so defects, r²SCAN's hole added 0.4 to 1.0 eV at a hydroxyl, and took 0.3 to 1.0 eV from a metal with trapped electrons, 0.2 ± 0.1 from a hydride's metal and 0.1 ± 0.2 from an O beside a vacancy. Beside a charged defect that was alone, with no free carriers, the shifts would be roughly 0.2 eV higher for each positive charge and lower for each negative one, which can be 100% of them, and that isn't added. The few drawn atoms leave the zero of the shifts with a hole unsure by about 0.04 eV, or 8% of a shift of 0.5 eV. In five defects' cells, a cutoff of 600 eV or four k-points moved r²SCAN's shifts by at most 0.01 eV, or 2% of their mean size. Between gases, such shifts were within about 5% of those of PySCF with all electrons, though each metal had only two or three gases. No larger cell was tried, and no second code has repeated a film. Against hydroxyls' measured O 1s shifts in eight crystalline hydroxides and oxyhydroxides, r²SCAN's were 14% (0.16 eV) off on average, mostly too small, which passes our bar of 25%. LAK's and HSE06's were 12% off. In amorphous InGaZnO₄, ZnGa₂O₄ and ZnAl₂O₄, seven separations of O 1s from a metal's line, less the same in that metal's own oxide, were 92% (0.23 eV) off in r²SCAN, which misses that bar, though the sources themselves scatter by 0.1 to 0.3 eV. The shifts of metal–metal bonds in GaSe and InSe had the right sign and were 33% too small, but are too few for a test. No shift at a vacancy or a hydride was checked."], "members": [{"member": "cell 1, site 141, In 10 (3 O)", "r²SCAN": -0.08, "LAK": -0.09, "HSE06": -0.04}, {"member": "cell 1, site 141, In 2 (4 O)", "r²SCAN": 0.06, "LAK": 0.05}, {"r²SCAN": -0.49, "LAK": -0.47, "HSE06": -0.58}, {"r²SCAN": -0.3, "LAK": -0.32, "HSE06": -0.35}, {"member": "cell 2, site 79, In 2 (4 O)", "note": "Its form is shallow in r²SCAN, and may ionise in a larger cell.", "LAK": -0.32, "HSE06": -0.4}, {"note": "Its form is shallow in r²SCAN, and may ionise in a larger cell.", "r²SCAN": -0.34, "LAK": -0.35, "HSE06": -0.37}, {"member": "cell 3, site 78, In 7 (3 O)", "note": "Its form leaves a lasting rearrangement of the film.", "r²SCAN": 0.02, "LAK": 0.02, "HSE06": 0.09}, {"member": "cell 4, site 79, In 4 (4 O)", "note": "Its form is shallow in r²SCAN, and may ionise in a larger cell.", "r²SCAN": -0.97, "LAK": -1.03, "HSE06": -1.18}, {"member": "cell 5, site 104, In 8 (5 O)", "note": "Its form is shallow in r²SCAN, and may ionise in a larger cell.", "r²SCAN": -0.37, "LAK": -0.37, "HSE06": -0.49}, {"r²SCAN": -0.29, "HSE06": -0.35}, {"member": "cell 6, site 72, In 2 (3 O)", "note": "Its form leaves a lasting rearrangement of the film.", "r²SCAN": -0.06, "LAK": -0.03}]}]}